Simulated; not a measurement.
{"formula": "Ba3Cr2O8", "space_group": "Cc", "property": "band gap", "method": {"name": "HSE06, without phonons or spin–orbit coupling", "program": "dft", "known_error": "In our tests on 44 magnetic insulators of 3d metals, HSE06 missed the measured gap, mostly an edge of absorption, by 0.7 eV on average, and was usually too wide."}, "notes": ["HSE06 can hold up moments and open a false gap in a compound that is really a metal, as many with one d electron or a mixed valence are.", "Coordinates of k are in the reciprocal axes of the conventional cell.", "The remaining notes are on the crystal's structure and ground state.", "r²SCAN+U can choose the wrong magnetic order, or give one to a crystal that really has none."], "structure": {"cell": {"a": 9.961, "b": 5.748, "c": 14.628, "beta": 103.05}, "sites": [["Ba", "4a", 0, 0.238, 0], ["Ba", "4a", 0.0916, 0.2512, 0.3088], ["Ba", "4a", 0.3861, 0.2512, 0.1911], ["Cr", "4a", 0.1922, 0.2483, 0.6102], ["Cr", "4a", 0.2854, 0.2507, 0.8897], ["O", "4a", 0.1112, 0.2495, 0.8461], ["O", "4a", 0.1285, 0.4928, 0.651], ["O", "4a", 0.1287, 0.0078, 0.6546], ["O", "4a", 0.138, 0.2288, 0.4929], ["O", "4a", 0.3084, 0.2674, 0.0071], ["O", "4a", 0.3548, 0.4875, 0.8473], ["O", "4a", 0.3555, 0.0099, 0.8516], ["O", "4a", 0.3666, 0.2523, 0.6494]], "relaxed_in": "r²SCAN+U (U = 1 eV on Cr)", "starting_structure": "a calculated one from the Materials Project"}, "values": {"band_gap_eV": 2.3, "gap_type": "direct", "valence_top_at": "zone-boundary point k = (1, 0, 0)", "conduction_bottom_at": "zone-boundary point k = (1, 0, 0)", "least_direct_gap_eV": 2.3, "sizes_of_the_largest_moments_within_atomic_spheres_μB": {"Cr": 0.77}}, "ground_state": {"method": "r²SCAN+U", "program": "dft", "energy_above_hull_meV_per_atom": 0, "band_gap_eV": 0.56, "magnetic_order": "ferromagnetic"}, "notes_on_the_results": {"notes": ["Both edges belong to the majority spin.", "The remaining notes are on the crystal's structure and ground state.", "The crystal's relaxation began in space group P1 with 26 atoms in the primitive cell, and ended within 0.03 Å of the higher symmetry of space group Cc."]}, "run_times": {"this_property": ["HSE06 single point with band energies (26 atoms, 24 k-points, bands at 10 k-points, spin-polarised): 3.2 min on 16 vCPUs (AMD EPYC)."]}}